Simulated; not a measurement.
{"property": "hyperfine couplings of a paramagnetic defect, as ESR and ENDOR would see them", "host": "β-Ga₂O₃", "formula": "Ga2O3", "defect": "Al on a site of Ga next to Ca on a site of Ga", "symbol": "Al_Ga–Ca_Ga", "charge": 1, "spin_S": "1", "lies_on": "site 2 of Ga's 2 kinds (6 O at a mean 2.00 Å in the crystal) and site 2 of Ga's 2 kinds (6 O at a mean 2.00 Å in the crystal)", "method": "Every coupling is calculated by DFT, and not measured, in the plane-wave PAW program VASP 6.6.1 (a patched build), with the tensors as in Szász, Hornos, Marsman and Gali (Phys. Rev. B 88, 075202). Each is under its method's name: the screened hybrid HSE06; DD-PBE0, an unscreened hybrid with a share of 1/ε∞ = 0.265 of exact exchange (with ε∞ from r²SCAN in our DFT code); the meta-GGA r²SCAN; or the GGA PBEsol. With less exact exchange a trapped carrier tends to spread further. The cell has 170 sites, on r²SCAN's lattice from our DFT code, with the Γ point alone, a cutoff of 405 eV and the PAW files Al_GW, Ca_sv_GW, Ga_d_GW and O. The starting structure and the spin came from an earlier search over sites, shapes and spins, in r²SCAN and HSE06 in our DFT code. HSE06 relaxed it at that spin, aiming at forces under 0.05 eV/Å. Each method was then made self-consistent at that one structure and spin, from HSE06's orbitals. The contact term includes VASP's perturbative term for the core's polarisation at O, which VASP finds with a GGA's potential in every method. It leaves out the frozen core's polarisation at Al, Ca and Ga. No zero-field splitting is given, since this method can't give one for spins on heavier atoms or on separate anions. The calculation is scalar-relativistic, with no spin–orbit coupling, and so has no g shift and no orbital term. It has no vibrations either. Nuclear spins, moments and abundances are from EasySpin's table, after Stone (IAEA INDC(NDS)-0658 and 0650).", "lab_check": "For nuclei other than transition-metal guests' own, the method passed its check against 73 measured couplings of 45 centres: HSE06's median error in a coupling's size was 7%, with 65 within 30%. DD-PBE0's was 7%, r²SCAN's 10% and PBEsol's 19%. HSE06's median error in 16 measured quadrupole couplings' sizes was 8%, and 58 of 71 centres had the point group of their source's model. Signs weren't checked, and many of the measured values were read from abstracts or from others' tables. Another 8 measured centres have no finished calculation.", "known_error": "In tests in HSE06 on a few centres, the largest coupling of the atom with the most spin changed by up to 7% in a cell twice as large (5 centres, in SiC, AlN, Si₃N₄ and HfO₂), by up to 3% with a higher cutoff and finer grids (9 centres), and by under 1% when relaxed further (10). In the first two of those tests, weaker couplings changed by up to 11% and 6%. All of those were at the Γ point. For five more centres in smaller cells of InGaZnO₄, In₂O₃ and ZnO, three of them at a mean-value point, the higher cutoff and finer grids changed none by over 4%. In narrower gaps the spin reaches further, and the errors are larger: for Se⁺ in Si, in PBEsol, 512 sites on a mesh changed the nearest Si's coupling by about 20%, and a weaker one by over a factor of two. Each PAW file was tested on a few small radicals or free ions, against all-electron X2C in PySCF in the same functional, with the coupling's operator by our own code. Each isotope below has VASP's error in a for the worst test with s-like spin, and for the worst with pure p or d spin, whose a comes from polarisation alone, where there was such a test. Those errors are percentages of the all-electron HSE06 value, and a positive one lies on the side away from zero. With p or d spin, much of r²SCAN's and PBEsol's difference from HSE06 in a is this error in the core's treatment, so b and the atoms' spins compare the functionals more fairly. The field gradients weren't tested in that way. Quadrupole couplings of B, Zn, Ga, Ge and In may be somewhat off. Searching 61 defects again, with three times the random moves, found a lower state at 7 of their 183 stable charges (4%).", "definitions": "Couplings are for H = S·A·I, with the state's whole spin S, and include the sign of the isotope's magnetic moment. The isotropic part a is the contact term. The axial part b is half of the dipolar principal value of largest size, so an axial tensor has a + 2b along its axis and a − b across it. At g = 2, 28.0 MHz splits a line by 1 mT. Vzz is the electric field gradient's principal value of largest size, and η is |Vxx − Vyy|/|Vzz|. In the methods other than HSE06, b and Vzz are from the principal values whose axes lie nearest to HSE06's. An atom's spin is the net spin, in electrons, of all the space that is nearer to it than to any other atom, so a vacancy's is shared among its neighbours. The parts by angular momentum are those within its PAW sphere, which misses much of a diffuse orbital and can take in some of a neighbour's. Places are in Å from the defect's middle. They and the axes are in the Cartesian frame of the primitive cell below. A small v is a vacancy.", "notes": ["The quadrupole coupling of Al may be somewhat too small, through its PAW file."], "structure_in_HSE06": {"in_words": "One Ca lies on a 6-fold site of Ga, with 6 O at 2.12 to 2.31 Å. One Al lies on a 6-fold site of Ga, with 6 O at 1.88 to 1.96 Å. Those two atoms are 3.19 Å apart.", "atoms_as_element_x_y_z_spin": ["Ca -0.02 -1.59 -0.07 0.00", "Al 0.02 1.59 0.07 -0.01", "O 0.32 2.98 -1.16 0.00", "O -0.15 2.97 1.35 0.00", "O -1.81 1.41 -0.41 0.08", "O 1.88 1.46 0.56 0.02", "O -0.12 0.16 1.37 0.00", "O 0.32 0.29 -1.37 0.83", "O -2.10 -1.61 -0.51 0.01", "O 2.07 -1.60 0.69 0.01", "O -0.11 -3.31 1.40 0.00", "O 0.41 -3.41 -1.43 0.85"]}, "spin_on_all_atoms_by_element": {"HSE06": {"Al": -0.01, "Ca": 0.0, "Ga": -0.03, "O": 2.04}, "DD-PBE0": {"Al": -0.01, "Ca": 0.0, "Ga": -0.02, "O": 2.04}, "r²SCAN": {"Al": -0.01, "Ca": -0.01, "Ga": -0.03, "O": 2.05}, "PBEsol": {"Al": -0.01, "Ca": -0.01, "Ga": -0.02, "O": 2.03}}, "isotopes": {"²⁷Al": {"I": "5/2", "γ/2π_MHz/T": 11.103, "Q_barn": 0.1466, "natural_abundance_percent": 100.0, "tests_on_radicals": {"with s-like spin": {"all_electron_a_in_HSE06_MHz": 640, "VASP's_error_percent": {"HSE06": -1, "r²SCAN": -5, "PBEsol": 0}}, "with pure p spin": {"all_electron_a_in_HSE06_MHz": -118, "VASP's_error_percent": {"HSE06": 4, "r²SCAN": 11, "PBEsol": -4}}, "VASP's_error_in_b_in_HSE06_percent": 0}}, "⁴³Ca": {"I": "7/2", "γ/2π_MHz/T": -2.869, "Q_barn": -0.0408, "natural_abundance_percent": 0.135, "tests_on_radicals": {"with s-like spin": {"all_electron_a_in_HSE06_MHz": -299, "VASP's_error_percent": {"HSE06": 2, "r²SCAN": 3, "PBEsol": 3}}, "VASP's_error_in_b_in_HSE06_percent": -3}}, "¹⁷O": {"I": "5/2", "γ/2π_MHz/T": -5.774, "Q_barn": -0.0256, "natural_abundance_percent": 0.038, "tests_on_radicals": {"with s-like spin": {"all_electron_a_in_HSE06_MHz": -275, "VASP's_error_percent": {"HSE06": 3, "r²SCAN": 15, "PBEsol": 6}}, "with pure p spin": {"all_electron_a_in_HSE06_MHz": -58.8, "VASP's_error_percent": {"HSE06": 5, "r²SCAN": 69, "PBEsol": 19}}, "VASP's_error_in_b_in_HSE06_percent": 2}}, "⁶⁹Ga": {"I": "3/2", "γ/2π_MHz/T": 10.248, "Q_barn": 0.171, "natural_abundance_percent": 60.108, "tests_on_radicals": {"with s-like spin": {"all_electron_a_in_HSE06_MHz": 1783, "VASP's_error_percent": {"HSE06": -1, "r²SCAN": -3, "PBEsol": 0}}, "with pure p spin": {"all_electron_a_in_HSE06_MHz": -310, "VASP's_error_percent": {"HSE06": 22, "r²SCAN": 31, "PBEsol": 5}}, "VASP's_error_in_b_in_HSE06_percent": -2}}}, "about_the_shells": "No symmetry was imposed on the runs. The approximate point group has those of the crystal's operations that keep the nearby atoms within 0.07 Å (0.2 Å in a flexible network, if its bonds match), and the main spins and their couplings within 15%, in HSE06 or on a mesh if one was run. Spins and tensors are averaged over it, since the supercell and its k-point often have less symmetry than the defect. Where they split like nuclei by more than that, the group found is too low. A shell is the nuclei of one element that lie about as far from the defect's middle and whose principal values match within about 5% of the largest, by symmetry or by chance. Its values are their mean, and its place, neighbours and axis are those of one of them. Only the defect's own atoms, those with the most spin and the most strongly coupled are given, and none that lies nearly as close to the defect's image in the next cell. The values are for one frozen structure, whose spin can be gathered on fewer atoms than ESR finds. A real centre that hops or tunnels between like distortions shows their average, and one on another of the host's sites may differ.", "approximate_point_group": "C1", "shells": [{"nucleus": "²⁷Al", "count": 1, "role": "the defect's own", "place_Å": "0.02 1.59 0.07", "from_the_nearest_atom_with_the_most_spin_Å": 5.24, "neighbours": "6 O at 1.88 to 1.96 Å", "spin_on_each_atom": {"HSE06": -0.007, "DD-PBE0": -0.007, "r²SCAN": -0.007, "PBEsol": -0.005}, "spin_in_its_sphere_in_HSE06": {"s": -0.002, "p": -0.004, "d": -0.002}, "isotropic_a_MHz": {"HSE06": -8.35, "DD-PBE0": -8.32, "r²SCAN": -7.83, "PBEsol": -6.59}, "axial_b_MHz": {"HSE06": 0.62, "DD-PBE0": 0.64, "r²SCAN": 0.46, "PBEsol": 0.35}, "principal_values_in_HSE06_MHz": [-9.04, -8.92, -7.1], "axis_of_b_in_HSE06": "-0.25 0.69 0.68", "quadrupole_coupling_eQVzz/h_MHz": {"HSE06": 3.16, "DD-PBE0": 3.22, "r²SCAN": 2.52, "PBEsol": 2.19}, "η_in_HSE06": 0.74}, {"nucleus": "⁴³Ca", "count": 1, "role": "the defect's own", "place_Å": "-0.02 -1.59 -0.07", "from_the_nearest_atom_with_the_most_spin_Å": 2.31, "neighbours": "6 O at 2.12 to 2.31 Å", "spin_on_each_atom": {"HSE06": -0.004, "DD-PBE0": -0.004, "r²SCAN": -0.006, "PBEsol": -0.005}, "spin_in_its_sphere_in_HSE06": {"s": -0.002, "d": -0.004}, "isotropic_a_MHz": {"HSE06": 2.61, "DD-PBE0": 2.6, "r²SCAN": 2.9, "PBEsol": 2.14}, "axial_b_MHz": {"HSE06": -0.22, "DD-PBE0": -0.22, "r²SCAN": -0.19, "PBEsol": -0.12}, "principal_values_in_HSE06_MHz": [2.92, 2.74, 2.16], "axis_of_b_in_HSE06": "0.03 0.93 0.36", "quadrupole_coupling_eQVzz/h_MHz": {"HSE06": 4.46, "DD-PBE0": 4.5, "r²SCAN": 4.05, "PBEsol": 3.53}, "η_in_HSE06": 0.91}, {"nucleus": "¹⁷O", "count": 1, "role": "the one with the most spin in HSE06", "place_Å": "0.41 -3.41 -1.43", "neighbours": "2 Ga at 1.90 to 2.07 Å and 1 Ca at 2.31 Å", "spin_on_each_atom": {"HSE06": 0.855, "DD-PBE0": 0.867, "r²SCAN": 0.723, "PBEsol": 0.54}, "spin_in_its_sphere_in_HSE06": {"s": 0.013, "p": 0.68}, "isotropic_a_MHz": {"HSE06": -27.3, "DD-PBE0": -28.1, "r²SCAN": -46.0, "PBEsol": -12.5}, "core's_part_of_a_in_HSE06_MHz": 53.6, "axial_b_MHz": {"HSE06": -63.2, "DD-PBE0": -64.0, "r²SCAN": -54.2, "PBEsol": -39.4}, "principal_values_in_HSE06_MHz": [-154, 36.5, 35.2], "axis_of_b_in_HSE06": "0.99 -0.05 -0.11", "quadrupole_coupling_eQVzz/h_MHz": {"HSE06": -14.2, "DD-PBE0": -14.4, "r²SCAN": -11.5, "PBEsol": -7.31}, "η_in_HSE06": 0.55}, {"nucleus": "¹⁷O", "count": 1, "place_Å": "0.32 0.29 -1.37", "from_the_nearest_atom_with_the_most_spin_Å": 3.71, "neighbours": "1 Ga at 1.92 Å, 1 Al at 1.96 Å and 1 Ca at 2.31 Å", "spin_on_each_atom": {"HSE06": 0.831, "DD-PBE0": 0.844, "r²SCAN": 0.696, "PBEsol": 0.529}, "spin_in_its_sphere_in_HSE06": {"s": 0.013, "p": 0.665}, "isotropic_a_MHz": {"HSE06": -25.6, "DD-PBE0": -26.3, "r²SCAN": -43.4, "PBEsol": -11.1}, "core's_part_of_a_in_HSE06_MHz": 52.5, "axial_b_MHz": {"HSE06": -62.1, "DD-PBE0": -63.1, "r²SCAN": -52.8, "PBEsol": -38.9}, "principal_values_in_HSE06_MHz": [-150, 37.1, 36.0], "axis_of_b_in_HSE06": "1.00 -0.03 -0.03", "quadrupole_coupling_eQVzz/h_MHz": {"HSE06": -13.8, "DD-PBE0": -14.1, "r²SCAN": -11.1, "PBEsol": -7.25}, "η_in_HSE06": 0.57}, {"nucleus": "⁶⁹Ga", "count": 1, "place_Å": "-0.14 -3.17 -3.23", "from_the_nearest_atom_with_the_most_spin_Å": 1.9, "neighbours": "4 O at 1.80 to 1.90 Å", "spin_on_each_atom": {"HSE06": -0.005, "DD-PBE0": -0.005, "r²SCAN": -0.006, "PBEsol": -0.003}, "spin_in_its_sphere_in_HSE06": {"s": -0.004, "p": -0.009, "d": 0.006}, "isotropic_a_MHz": {"HSE06": -37.8, "DD-PBE0": -37.5, "r²SCAN": -38.6, "PBEsol": -29.6}, "axial_b_MHz": {"HSE06": 0.98, "DD-PBE0": 1.0, "r²SCAN": 0.82, "PBEsol": 0.82}, "principal_values_in_HSE06_MHz": [-39.5, -38.1, -35.9], "axis_of_b_in_HSE06": "-0.46 0.11 0.88", "quadrupole_coupling_eQVzz/h_MHz": {"HSE06": 35.4, "DD-PBE0": 35.8, "r²SCAN": 31.1, "PBEsol": 27.1}, "η_in_HSE06": 0.34}, {"nucleus": "⁶⁹Ga", "count": 1, "place_Å": "-0.14 -0.03 -3.20", "from_the_nearest_atom_with_the_most_spin_Å": 3.86, "neighbours": "4 O at 1.80 to 1.92 Å", "spin_on_each_atom": {"HSE06": -0.005, "DD-PBE0": -0.005, "r²SCAN": -0.006, "PBEsol": -0.003}, "spin_in_its_sphere_in_HSE06": {"s": -0.004, "p": -0.009, "d": 0.005}, "isotropic_a_MHz": {"HSE06": -36.6, "DD-PBE0": -36.3, "r²SCAN": -36.9, "PBEsol": -28.3}, "axial_b_MHz": {"HSE06": 0.94, "DD-PBE0": 0.96, "r²SCAN": 0.81, "PBEsol": 0.82}, "principal_values_in_HSE06_MHz": [-38.4, -36.7, -34.7], "quadrupole_coupling_eQVzz/h_MHz": {"HSE06": 37.8, "DD-PBE0": 38.3, "r²SCAN": 33.4, "PBEsol": 29.6}, "η_in_HSE06": 0.36}, {"nucleus": "¹⁷O", "count": 1, "place_Å": "-1.81 1.41 -0.41", "from_the_nearest_atom_with_the_most_spin_Å": 5.41, "neighbours": "2 Ga at 1.87 to 1.88 Å and 1 Al at 1.90 Å", "spin_on_each_atom": {"HSE06": 0.08, "DD-PBE0": 0.075, "r²SCAN": 0.111, "PBEsol": 0.125}, "spin_in_its_sphere_in_HSE06": {"s": 0.003, "p": 0.071}, "isotropic_a_MHz": {"HSE06": -8.36, "DD-PBE0": -8.45, "r²SCAN": -10.4, "PBEsol": -5.87}, "core's_part_of_a_in_HSE06_MHz": 5.84, "axial_b_MHz": {"HSE06": -7.07, "DD-PBE0": -6.69, "r²SCAN": -9.37, "PBEsol": -9.84}, "principal_values_in_HSE06_MHz": [-22.5, -1.36, -1.22], "axis_of_b_in_HSE06": "-0.64 0.38 0.67", "quadrupole_coupling_eQVzz/h_MHz": {"HSE06": 5.76, "DD-PBE0": 5.82, "r²SCAN": 5.02, "PBEsol": 4.61}, "η_in_HSE06": 0.11}, {"nucleus": "⁶⁹Ga", "count": 1, "place_Å": "0.01 -4.79 0.06", "from_the_nearest_atom_with_the_most_spin_Å": 2.07, "neighbours": "6 O at 1.93 to 2.07 Å", "spin_on_each_atom": {"HSE06": -0.005, "DD-PBE0": -0.005, "r²SCAN": -0.006, "PBEsol": -0.004}, "spin_in_its_sphere_in_HSE06": {"s": -0.003, "p": -0.005}, "isotropic_a_MHz": {"HSE06": -21.9, "DD-PBE0": -21.5, "r²SCAN": -22.1, "PBEsol": -19.8}, "axial_b_MHz": {"HSE06": -0.29, "DD-PBE0": -0.29, "r²SCAN": -0.3, "PBEsol": -0.17}, "principal_values_in_HSE06_MHz": [-22.5, -21.8, -21.4], "axis_of_b_in_HSE06": "0.84 -0.26 0.48", "quadrupole_coupling_eQVzz/h_MHz": {"HSE06": 15.7, "DD-PBE0": 16.0, "r²SCAN": 13.1, "PBEsol": 10.4}, "η_in_HSE06": 0.52}], "agreement_between_methods": {"about": "Each is against HSE06. The overlap is 1 − Σ|s − s′|/Σ(|s| + |s′|) over all atoms, and is 1 where their spins are the same. The counts and the mean are over the shells above that have a principal value of 5 MHz or more in HSE06, and the mean is of the changes' sizes, in the principal value whose axis lies nearest to that of HSE06's largest. DD-PBE0 has nearly HSE06's share of exact exchange in this host, so their agreement is little test.", "DD-PBE0": {"overlap_of_the_atoms'_spins": 0.99, "shells_with_the_same_sign_of_a": "7 of 7", "same_strongest_shell": true, "mean_change_in_the_largest_principal_value_percent": 1}, "r²SCAN": {"overlap_of_the_atoms'_spins": 0.87, "shells_with_the_same_sign_of_a": "7 of 7", "same_strongest_shell": true, "mean_change_in_the_largest_principal_value_percent": 6}, "PBEsol": {"overlap_of_the_atoms'_spins": 0.7, "shells_with_the_same_sign_of_a": "7 of 7", "same_strongest_shell": true, "mean_change_in_the_largest_principal_value_percent": 25}}, "host_crystal": {"space_group": "C2/m", "primitive_cell_Å": ["0.0000 3.0398 0.0000", "-1.3888 0.0000 5.6410", "6.1283 -1.5199 0.0022"], "supercell_matrix": [[-2, -2, -1], [-4, 1, 0], [1, -1, -2]], "nearest_image_Å": 12.6}, "run_times": ["a rough start in PBEsol or PBEsol+U, an HSE06 relaxation, and the couplings in HSE06 and then in the three other methods, in VASP (170 atoms): 6,930 s on 32 vCPUs (AMD EPYC)."]}